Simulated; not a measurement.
{"title": "HBr splitting its H–Br bond, from starts over Ga and O, on bare amorphous InGaZnO₄", "sort": "an etchant's dissociation", "process": "chemical etching, by neutral molecules or atoms in a vacuum, with no ions, light or solvent", "equation": "the surface + HBr(g) → Br (on 2 Zn) + H (on 1 O)", "notation": "A star marks an atom that is bound to the rest of the solid, a dot a dangling bond, and (g) one molecule or atom in the gas.", "surface": "bare amorphous InGaZnO₄.", "molecules": ["HBr, hydrogen bromide"], "series": [{"series": "A molecule parts over two of the surface's atoms (the proton's relay: none; the surface: bare amorphous InGaZnO₄; the atoms to which its halves are drawn: Ga and O)", "what_changes": "the etchant", "here": "HBr"}, {"series": "A molecule parts over two of the surface's atoms (the etchant: HBr; the proton's relay: none; the atoms to which its halves are drawn: a cation and O)", "what_changes": "the surface and its site", "here": "bare amorphous InGaZnO₄; Ga and O"}, {"series": "A molecule parts over two of the surface's atoms (the etchant: HBr; the proton's relay: none; the surface: bare amorphous InGaZnO₄; the atoms to which its halves are drawn: Ga and O; the earlier steps' gas: HBr)", "what_changes": "the number of earlier steps on that atom", "here": "0"}], "method": {"slab": "The slab was cut from a glass that the learned potential PET-MAD-S 1.6 quenched from the melt, and that r²SCAN+rVV10 relaxed to zero stress. Its lower part is held, and carries three split water molecules. That potential placed the water, and annealed the slab, and r²SCAN+rVV10 then chose among several forms. For this record DFT relaxed all but the 49 held atoms of the slab's 93 (Ga₁₂In₁₂Zn₁₂H₆O₅₁), in a periodic cell of 10.83 by 10.76 Å at 88° (1.16 nm²) that is 27.5 Å high.", "dft": "Plane-wave PAW DFT, with a cutoff of 540 eV (around which the plane waves fade out), the Γ point alone, Gaussian smearing of 0.01 eV and a dipole correction. Each gas is one molecule in a box, at the same cutoff. Structures were converged on r²SCAN+rVV10's own forces, to 0.03 eV/Å unless a doubt says otherwise, by our optimiser, in which a learned potential only chooses the next point. Each energy is then a single point with a search for lower electronic states, magnetic ones included. The values in HSE06-D3(BJ), rev-vdW-DF2, RPBE and ωB97M-V are such single points on r²SCAN+rVV10's structures, and not those methods' own minima or saddles. RPBE has no dispersion term, so can put a state that dispersion binds, as it does a large adsorbed molecule, far too high.", "search": "Paths were searched with the potential PET-MAD (PET-MAD-S 1.6, learned from r²SCAN without spin), with D3(BJ) added. From 16 choices of reacting atoms it relaxed 112 poses with the bonds half made, tried to climb from 22 of them to saddles, and drove the bonds from 10 other starts, and found 10 paths, repeats included. The choices were of these sorts: over two bonded atoms; over two atoms that aren't bonded. One of the lowest paths was then tried in DFT. A lower path, or another reaction altogether, may exist. Any barrier between the gas and the path's start wasn't searched for in DFT. Beside those counts, a second search from 40 new starts, with another learned potential, offered DFT no further path.", "zero_point_terms": "They are harmonic, from the vibrations of 10 atoms at and around the reacting bonds, with all the others held."}, "known_errors": ["This sort of step hasn't been checked against measurements. Where 17 saddles from the same search were set against experiments, mostly for small molecules on silicon and metals, r²SCAN+rVV10's energy from the gas was off by 0.38 eV on average (70% of their mean size), and too low in 16.", "In a random 44 steps with a whole barrier, a harder search from another seed moved that by a mean 0.04 eV (3%), and lowered no highest saddle by over 0.05 eV, but in two it found only a barrier 0.3 or 0.5 eV (5 or 48%) higher. Of eight with a partial or stray path, it lowered one by 1.05 eV (75% of those barriers' mean). Of 11 with no barrier, it gave a saddle in one. ", "Energies are electronic ones, extrapolated to no smearing, with no zero-point, thermal or entropy terms and no spin–orbit coupling. They hold for this slab and coverage, and the slab's size wasn't varied for this case."], "doubts": ["This is one patch of 1.2 nm² of one glass, whose sites differ from each other and from other patches'."], "reacting_bonds": {"mechanism_searched": "The molecule's Br is drawn towards Ga, but may end elsewhere. Its H is drawn towards O, but may end elsewhere.", "site_and_mechanism": "over two atoms that aren't bonded", "bonds_to_break": ["Br94–H95"], "pairs_that_the_search_drew_together": ["Ga70–Br94", "O82–H95"]}, "outcome": "No barrier was found along this path. DFT followed it downhill to the reacted state. It starts 0.28 eV below the reactants apart, with the gas's nearest atom 2.3 Å from one of the surface's.", "values": [{"quantity": "barrier from the path's start to its end", "definition": "No saddle was found, in r²SCAN+rVV10. The other methods didn't test that.", "eV": {"r²SCAN+rVV10": 0.0}}, {"quantity": "reaction energy", "definition": "The energy of the path's end less that of the reactants apart. It's negative where the step releases energy. The product is the minimum in which this path ends, and may not be the lowest.", "eV": {"r²SCAN+rVV10": -2.82, "HSE06-D3(BJ)": -2.88, "rev-vdW-DF2": -2.47, "RPBE": -1.98, "ωB97M-V": -2.86}, "agreement": "The slab's 4 methods with dispersion agree on the sign, and span 0.41 eV, or 15% of r²SCAN+rVV10's value. RPBE, without dispersion, has the same sign as r²SCAN+rVV10.", "zero_point_term_to_add_eV": {"r²SCAN+rVV10": 0.17}}], "notes": ["A separate search over sites and conformers found no product of this equation alone that lies more than 0.05 eV below this path's."], "states": {"about": "All of these are r²SCAN+rVV10's, unless a key names another method. An atom's number is its place in the cell, and a bonded neighbour is any atom within about 1.3 times the sum of the covalent radii, which at a saddle can be a mere contact. Energies count from the surface before the step, with any arriving gas far away. Stiff vibrations are the harmonic ones above 1300 cm⁻¹, of the atoms around the reacting bonds alone. A slab's gap and edges are those of the whole thin slab at its k-points, surface states and underside included, so they aren't the material's own. Where a molecule has no bound empty level, its LUMO is a state of its box. The dipole is the whole cell's, and is positive where its positive end is on top.", "in_order": [{"state": "the surface before the step", "is": "a minimum", "bonded_neighbours_Å": {"Ga70": "O77 1.81, O79 1.85, O74 1.85, O56 1.88", "O82": "Ga84 1.78, In63 2.00"}, "bader_charges_e": {"Ga70": 1.97, "O82": -1.18}, "gap_eV": {"r²SCAN+rVV10": 1.96, "HSE06-D3(BJ)": 3.04}, "band_edges_from_the_vacuum_eV": {"r²SCAN+rVV10": {"highest_filled": -7.24, "lowest_empty": -5.28}, "HSE06-D3(BJ)": {"highest_filled": -8.02, "lowest_empty": -4.99}}, "dipole_e_Å": -1.18}, {"state": "the arriving gas", "is": "a molecule of HBr", "lengths_Å": {"Br94–H95": 1.42}, "stiff_vibrations_per_cm": [2637], "bonded_neighbours_Å": {"Br94": "H95 1.42", "H95": "Br94 1.42"}, "bader_charges_e": {"Br94": -0.13, "H95": 0.13}, "homo_lumo_gap_eV": {"r²SCAN+rVV10": 6.8, "HSE06-D3(BJ)": 7.31}}, {"state": "the path's start", "is": "no minimum, but the point from which DFT's free relaxation began, as the potential's search placed it", "energy_eV": -0.28, "lengths_Å": {"Br94–H95": 1.43, "Ga70–Br94": 4.92, "O82–H95": 2.34}}, {"state": "the path's end", "is": "a minimum", "energy_eV": -2.82, "lengths_Å": {"Br94–H95": 3.78, "Ga70–Br94": 5.33, "O82–H95": 0.98}, "stiff_vibrations_per_cm": [3485], "bonded_neighbours_Å": {"Ga70": "O77 1.80, O74 1.85, O79 1.85, O56 1.87", "O82": "H95 0.98, Ga84 1.90, In63 2.13", "Br94": "Zn62 2.44, Zn73 2.53", "H95": "O82 0.98"}, "bader_charges_e": {"Ga70": 1.96, "O82": -1.24, "Br94": -0.56, "H95": 0.62, "sum over the atoms from the gas": 0.07}, "gap_eV": {"r²SCAN+rVV10": 1.78, "HSE06-D3(BJ)": 2.93}, "dipole_e_Å": -1.1, "other_bonds_since_the_reactants": "Zn62–Br94 and Zn73–Br94 formed"}]}, "structures": {"about": "Positions in Å of the reacting groups and the atoms that hold them, with the vacuum along +z. The minima and saddles are r²SCAN+rVV10's. The slab is periodic in its plane, so two bonded atoms may be printed a cell apart.", "the path's start": "O56 9.02 3.42 13.31; Zn62 9.00 0.12 15.44; In63 12.75 3.08 16.26; Ga70 8.26 3.39 15.04; Zn73 11.32 -2.71 15.82; O74 9.37 1.94 15.38; O77 6.52 2.90 14.93; O79 8.84 4.95 15.83; O82 11.28 3.85 17.39; Ga84 10.72 5.04 16.18; Br94 8.78 2.81 19.90; H95 9.95 3.28 19.23", "the path's end": "O56 9.01 3.40 13.29; Zn62 9.11 0.13 15.83; In63 12.84 3.01 16.01; Ga70 8.26 3.39 15.00; Zn73 11.19 -2.36 16.25; O74 9.41 2.02 15.46; O77 6.53 2.88 14.94; O79 8.86 4.97 15.76; O82 11.14 3.67 17.10; Ga84 10.73 5.12 15.94; Br94 10.19 -0.68 17.85; H95 10.46 2.98 16.94"}, "run_times": ["search for the step's paths with the learned potential PET-MAD and D3(BJ) (95 atoms): 1,797 s on 16 vCPUs (AMD EPYC).", "starts for a second search with the learned potential PET-MAD and D3(BJ) (95 atoms): 244 s on 8 vCPUs (AMD EPYC).", "searches for saddles and their ends with a learned potential, and not DFT (95 atoms): 9 s on one shared H100.", "r²SCAN+rVV10 relaxation, with the learned potential PET-MAD choosing the steps, 3 runs (93 to 95 atoms): 37 to 129 s each on 16 vCPUs (AMD EPYC).", "r²SCAN+rVV10 single point, with a search for lower electronic states, 5 runs (93 to 95 atoms): 44 to 78 s each on 16 vCPUs (AMD EPYC, Intel Xeon).", "r²SCAN+rVV10 relaxation of a molecule in the DFT code, with the learned potential PET-MAD choosing the steps (2 atoms): 13 s on 8 vCPUs (AMD EPYC).", "r²SCAN+rVV10 single point of a molecule in the DFT code, with a search for lower electronic states (2 atoms): 16 s on 8 vCPUs (AMD EPYC).", "r²SCAN+rVV10 search for saddles and their ends in the DFT code, with the learned potential PET-MAD choosing the steps (95 atoms): 204 s on 16 vCPUs (AMD EPYC).", "search for the lowest product with the learned potential PET-MAD and D3(BJ) (95 atoms): 253 s on 16 vCPUs (AMD EPYC).", "rev-vdW-DF2 single point of a molecule in the DFT code, with a search for lower electronic states (2 atoms): 11 s on 8 vCPUs (AMD EPYC).", "RPBE single point of a molecule in the DFT code, with a search for lower electronic states (2 atoms): 6 s on 8 vCPUs (AMD EPYC).", "HSE06-D3(BJ) single point of a molecule in the DFT code, with a search for lower electronic states (2 atoms): 13 s on 8 vCPUs (AMD EPYC).", "ωB97M-V single point of a molecule in the DFT code, with a search for lower electronic states (2 atoms): 33 s on 8 vCPUs (AMD EPYC).", "rev-vdW-DF2 single point, with a search for lower electronic states, 2 runs (93 to 95 atoms): 34 to 37 s each on 16 vCPUs (AMD EPYC).", "RPBE single point, with a search for lower electronic states, 2 runs (93 to 95 atoms): 21 to 23 s each on 16 vCPUs (AMD EPYC).", "HSE06-D3(BJ) single point, with a search for lower electronic states, 2 runs (93 to 95 atoms): 12 to 14 s each on one H200.", "ωB97M-V single point, with a search for lower electronic states, 2 runs (93 to 95 atoms): 22 to 25 s each on one H200.", "r²SCAN+rVV10 force constants by finite differences in the DFT code, 2 runs (93 to 95 atoms): 448 to 459 s each on 16 vCPUs (AMD EPYC, Intel Xeon).", "r²SCAN+rVV10 force constants by finite differences in the DFT code (2 atoms): 20 s on 8 vCPUs (AMD EPYC)."]}